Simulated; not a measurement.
{"formula": "Ni4Ir3", "space_group": "I4/mmm", "property": "surface energy and work function", "of": {"face": "(1 0 3)", "termination": "Ni, with Ni at 0.33 Å and Ir at 0.71 Å beneath it as cut"}, "method": {"name": "r²SCAN on a slab", "program": "dft", "known_error": "In our r²SCAN tests on four faces of Fe and Ni, work functions were 0.25 to 1.0 eV too low, and Fe's mean surface energy matched measurement; other magnets' are untested."}, "notes": ["The slab was started in the crystal's magnetic order, and no other was tried at the face.", "The surface stress is rough: in our test on one face of a metal, it went from 0.8 to 1.9 N/m with the mesh and the thickness.", "The moments are sizes, for each element's outermost atoms, however deep those lie. Each is within a sphere whose radius is about 0.4 of its atom's shortest bond, so a change in that bond at the face changes the value by that alone.", "The slab is bare and stoichiometric. A learned potential (PET-OMat) chose its cut and starting positions, from which r²SCAN relaxed it. A reconstruction may have been missed, and no other thickness was tried.", "The values leave out spin–orbit coupling.", "The remaining notes are on the crystal's structure and ground state.", "The magnetic orders were compared without spin–orbit coupling, which is strong on Ir, and can change which is lowest.", "r²SCAN can give a metal moments that are too large, or that the real one lacks, and can choose the wrong order."], "caution": "The crystal's structure or ground state is in some doubt; see the notes after the results.", "structure": {"cell": {"a": 2.654, "c": 24.546}, "sites": [["Ni", "4e", 0, 0, 0.1386], ["Ni", "4e", 0, 0, 0.4281], ["Ir", "2a", 0, 0, 0], ["Ir", "4e", 0, 0, 0.2887]], "relaxed_in": "r²SCAN", "starting_structure": "a calculated one from the Alexandria database", "slab": {"atoms": 70, "thickness_A": 12.6, "surface_cell": {"a": 2.65, "b": 25.8, "gamma": 90.0}}}, "values": {"surface_energy_J_per_m2": 2.46, "work_function_eV": 4.77, "tensile_surface_stress_averaged_over_directions_N_per_m": 2.2, "outer_atoms_move_out_from_slab_middle_A": {"Ni": -0.26}, "moment_within_spheres_of_topmost_atoms_μB": {"Ni": 0.94, "Ir": 0.5}, "their_moment_within_spheres_in_the_crystal_μB": {"Ni": 0.8, "Ir": 0.25}}, "ground_state": {"method": "r²SCAN", "program": "dft", "energy_above_hull_meV_per_atom": 76, "magnetic_order": "antiferromagnetic", "kind_of_order_is_decided_in_this_method": false}, "notes_on_the_results": {"notes": ["The cut breaks 23.4 Ni–Ir (2.58 to 2.59 Å), 23.4 Ni–Ni (2.49 to 2.65 Å) and 14.6 Ir–Ir (2.65 to 2.67 Å) bonds per nm², for the two new faces together.", "Another cut of this face gives 2.56 J/m².", "The remaining notes are on the crystal's structure and ground state.", "The magnetic order is undecided, since the lowest states are too close to rank with confidence."]}, "run_times": {"this_property": ["The learned potential PET-OMat, first guess at the structure, which DFT may not use (14 atoms): 7 s on 4 vCPUs (AMD EPYC).", "The learned potential PET-OMat, screening and relaxations of candidate slabs, 4 runs (at most 96 atoms): from 26 s (1 face) to 2.5 min (11 faces) on 16 vCPUs, summing to 4.7 min.", "r²SCAN relaxation in a fixed cell, 5 runs (spin-polarised, cell with vacuum): from 60 s (14 atoms, 196 k-points, 4 steps) to 24 min (70 atoms, 28 k-points, 5 steps) on 16 vCPUs (Intel Xeon), summing to 47 min.", "r²SCAN single point, 8 runs (spin-polarised): from 26 s (14 atoms, 1,323 k-points) to 18 min (70 atoms, 63 k-points, cell with vacuum) on 16 vCPUs (Intel Xeon), summing to 47 min.", "Together these used 26 vCPU-hours.", "These runs were for 5 cuts of its faces together."]}}